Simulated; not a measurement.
{"formula": "Ba2Cu2CoO2S2", "space_group": "I4/mmm", "property": "surface energy and band edges", "of": {"face": "(1 0 1)", "terminations": ["S, with Cu at 0.27 Å beneath it as cut", "CoO, with S at 0.71 Å beneath it as cut"]}, "method": {"name": "r²SCAN on a slab, with HSE06 for the band edges that are marked so", "program": "dft", "known_error": "Magnets with a gap are untested, and on ten faces of other crystals ionisation energies were on average 0.8 eV too low in r²SCAN and 0.4 eV off in HSE06, and up to 1.7 and 1.1 too low."}, "notes": ["The slab was started in the crystal's magnetic order, and no other was tried at the face.", "The band edges are the crystal's own, and leave out the face's states in the gap, which either side may hold.", "The moments are sizes, for each element's outermost atoms, however deep those lie. Each is within a sphere whose radius is about 0.4 of its atom's shortest bond, so a change in that bond at the face changes the value by that alone.", "The slab's two sides differ, so its energy and stress are their means, and any pair of numbers is in the order of the terminations.", "The slab's atoms weren't shaken in DFT, so any distortion that orders the orbitals at the face may have been missed. In our tests with a U on six faces whose ions have a choice of orbitals, shaking lowered two surface energies, by 12 and 23%.", "The slab is bare and stoichiometric. A learned potential (PET-OMat) chose its cut and starting positions, from which r²SCAN relaxed it, with its middle held. A reconstruction may have been missed.", "The remaining notes are on the crystal's structure and ground state.", "r²SCAN can choose the wrong magnetic order, or give one to a crystal that really has none.", "r²SCAN puts the magnetic metals Cr, Fe and Co too low in energy beside many of their compounds, so this crystal's energy above the hull may be too high."], "caution": "The crystal's structure or ground state is in some doubt; see the notes after the results.", "structure": {"cell": {"a": 4.006, "c": 19.366}, "sites": [["Ba", "4e", 0, 0, 0.4036], ["Cu", "4d", 0, 0.5, 0.25], ["Co", "2a", 0, 0, 0], ["O", "4c", 0, 0.5, 0], ["S", "4e", 0, 0, 0.1812]], "relaxed_in": "r²SCAN", "starting_structure": "a calculated one from the Materials Project", "slab": {"atoms": 90, "thickness_A": 19.6, "surface_cell": {"a": 8.01, "b": 10.1, "gamma": 101.7}}}, "values": {"mean_surface_energy_J_per_m2": 0.75, "ionisation_energy_eV": [3.41, 4.4], "electron_affinity_eV": [2.48, 3.47], "ionisation_energy_hse06_eV": [4.06, 4.77], "electron_affinity_hse06_eV": [1.7, 2.41], "empty_surface_states_below_conduction_bottom_eV": 0.36, "mean_tensile_surface_stress_averaged_over_directions_N_per_m": 1.1, "outer_atoms_move_out_from_slab_middle_A": [{"S": -0.07}, {"Co": -0.01, "O": 0.12}], "moment_within_spheres_of_topmost_atoms_μB": [{"Co": 2.38}, {"Co": 2.3}], "their_moment_within_spheres_in_the_crystal_μB": [{"Co": 2.38}, {"Co": 2.38}]}, "ground_state": {"method": "r²SCAN", "program": "dft", "energy_above_hull_meV_per_atom": 90, "magnetic_order": "antiferromagnetic"}, "notes_on_the_results": {"notes": ["The cut breaks 10.1 Ba–S (3.25 to 3.30 Å), 5.0 Ba–O (2.74 Å), 5.0 Cu–S (2.41 Å) and 2.5 Co–O (2.00 Å) bonds per nm², besides 5.0 Cu–Cu (2.81 to 2.86 Å) contacts, for the two new faces together.", "Another cut of this face gives 0.77 J/m², as the mean of its two sides.", "Another cut of this face gives 0.85 J/m².", "The remaining notes are on the crystal's structure and ground state.", "In its magnetic order, a distortion strains the crystal by up to 0.9%, which is averaged out in the structure that is given.", "Without a U, the gap in r²SCAN of a compound with moments on an open d shell can be several times too narrow."]}, "run_times": {"this_property": ["The learned potential PET-OMat, first guess at the structure, which DFT may not use (18 atoms): 12 s on 4 vCPUs (AMD EPYC).", "The learned potential PET-OMat, screening and relaxations of candidate slabs, 4 runs: from 49 s (at most 96 atoms, 1 face) to 3.2 min (at most 96 atoms, 10 faces) on 16 vCPUs, summing to 8.2 min.", "r²SCAN relaxation in a fixed cell, 10 runs (spin-polarised, cell with vacuum): from 44 s (54 atoms, 16 k-points, 2 steps) to 17 min (90 atoms, 9 k-points, 6 steps) on 16 vCPUs, summing to 62 min.", "r²SCAN single point, 20 runs (spin-polarised): from 14 s (18 atoms, 100 k-points) to 14 min (90 atoms, 12 k-points, cell with vacuum) on 16 vCPUs, summing to 71 min.", "r²SCAN single point with band energies, 5 runs (spin-polarised, cell with vacuum): from 3.6 min (54 atoms, 25 k-points, bands at 28 k-points) to 22 min (90 atoms, 12 k-points, bands at 17 k-points) on 16 vCPUs, summing to 60 min.", "r²SCAN single point with band energies, 2 runs (18 atoms, bands at 1 k-point, spin-polarised): 12 s (24 k-points) and 19 s (75 k-points) on 4 vCPUs (AMD EPYC).", "HSE06 single point with band energies (18 atoms, 24 k-points, bands at 2 k-points, spin-polarised): 65 s on 16 vCPUs (AMD EPYC).", "HSE06 single point, 5 runs (spin-polarised, cell with vacuum): from 5.5 min (54 atoms, 4 k-points) to 8.6 min (72 atoms, 4 k-points) on 16 vCPUs, summing to 33 min.", "Together these used 63 vCPU-hours.", "These runs were for 5 cuts of its faces together."]}}